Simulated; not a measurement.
{"formula": "Rb2CoPu3O12", "space_group": "R-3m", "property": "magnetic ground state among collinear orders", "method": {"name": "r²SCAN", "program": "dft", "known_error": "On compounds of Ce, Yb and the actinides in our tests, it told rightly whether a magnet has a net moment or is an antiferromagnet in 29 of 41, and gave moments to 30 of 43 that have no magnetic order."}, "notes": ["The moments are spins alone, and a site's is that within a sphere whose radius is about 0.4 of its atom's shortest bond.", "A label such as O1 counts that element's sites, in the structure's order.", "The values with spin–orbit coupling rest on a further run, with no atom moved and the spins started along c. All the others leave it out. A small change in an actinide's spin doesn't show that the coupling matters little.", "A partly filled 5f shell has several states in r²SCAN, and a calculation can end in one that is up to 0.1 eV per atom above the lowest, with another gap and another ranking of the magnetic orders.", "The moments on plutonium are the spins alone, without the orbital moment, which opposes the spin and is usually as large or larger. The real moments on plutonium, and their order, may be quite different, or they may vanish.", "r²SCAN puts the filled 5f levels of plutonium too high and the empty ones too low, so the real gap may be much wider than r²SCAN's, as it was by 1.5 to 2 eV in our tests of three dioxides.", "With spin–orbit coupling a gap in r²SCAN is usually too narrow, so it needn't be nearer the real one than the gap without."], "caution": "Some of these results are doubtful; see the notes after them.", "values": {"magnetic_order": "ferrimagnetic", "kind_of_order_is_decided_in_this_method": true, "net_moment_μB_per_formula_unit": 3.0, "magnetisation_T": 0.12, "site_moments_μB": {"Co": -0.05, "Pu": [1.95, -1.06], "O1": [0.05, -0.12], "O2": [0.02, -0.13]}, "with_spin_orbit": {"sizes_of_spin_moments_μB": {"Pu": {"from": 0.98, "to": 1.79}}, "net_spin_moment_μB_per_formula_unit": 2.84}, "without_it_on_the_same_k_points": {"sizes_of_spin_moments_μB": {"Pu": {"from": 1.06, "to": 1.95}}, "net_spin_moment_μB_per_formula_unit": 3.0}, "list_of_orders_from_another_structure_or_filling": [{"order": "spins opposed in 1/3 of the Pu–Pu pairs at 3.86 Å, 1/3 at 6.05 Å and 2/3 at 6.69 Å", "energy_meV_per_magnetic_atom": -0.1}, {"order": "parallel spins", "energy_meV_per_magnetic_atom": 0}, {"order": "spins opposed in none of the Pu–Pu pairs at 3.86 Å, all at 6.05 Å and none at 6.69 Å", "energy_meV_per_magnetic_atom": 4.4}, {"order": "the ground state's order (spins opposed in 2/3 of the Pu–Pu pairs at 3.86 Å, 2/3 at 6.05 Å and 2/3 at 6.69 Å)", "energy_meV_per_magnetic_atom": 11.4}]}, "structure": {"cell": {"a": 7.748, "c": 16.879}, "sites": [["Rb", "6c", 0, 0, 0.3692], ["Co", "3a", 0, 0, 0], ["Pu", "9d", 0.5, 0, 0.5], ["O", "18h", 0.1169, 0.8831, 0.9392], ["O", "18h", 0.1283, 0.8717, 0.2001]], "relaxed_in": "r²SCAN", "starting_structure": "a calculated one from the Alexandria database"}, "ground_state": {"method": "r²SCAN", "program": "dft", "energy_above_hull_meV_per_atom": 101}, "notes_on_the_results": {"notes": ["By their coarse meshes of k-points, the list's energies can be several meV off.", "The runs in the list of orders had another structure, spin state or filling of the orbitals than the ground state, so their energies don't measure the coupling of its spins.", "Spins are opposed in 2/3 of the Pu–Pu pairs at 3.87 Å.", "This is the lowest state found from 12 collinear starts. The list's distances and energies, per Pu, are from rougher runs with fewer k-points, on the structure to which parallel spins first relaxed. With the two compared states relaxed and with the full k-points, this state lies 3.8 meV per Pu below parallel spins. The order that is lowest in the list has no final run to set against this one, so the pattern of the opposed spins is in doubt. The list leaves out further states, from +14.0 up.", "Parallel spins gain 85 meV per Pu by a distortion that changes the crystal's symmetry, to which an opposed order led, and the comparison allows for that. Much of that gain may come from another filling of the f orbitals, and not from the atoms' moves.", "In its magnetic order, a distortion strains the crystal by up to 1.2% and shifts atoms by up to 0.08 Å, which is averaged out in the structure that is given. Before that averaging, 2/3 of Pu has 6 O (2 at 1.90, 2 at 2.10 and 2 at 2.19 Å) and 1/3 has 6 O (2 at 1.93 and 4 at 2.03 Å)."]}}